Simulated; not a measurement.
{"formula": "VPt2Zn", "space_group": "P4/mmm", "property": "orbital make-up of the electronic states", "method": {"name": "r²SCAN, with Löwdin's projections of the states", "program": "our DFT code", "known_error": "In our tests on 61 crystals, our DFT code and VASP agreed within 0.05 eV on a centre and 1 point on a share nine times in ten, but another choice of orbitals often changes a share by 10 to 60% of itself, and typically moves a centre by 0.1 eV, or by 0.3 for an early metal's d and 0.7 for a metal's p."}, "notes": ["Our DFT code projects the states on free atoms' orbitals, made orthogonal by Löwdin's method, and our own script averages over energy, so counts and shares are approximate.", "A shell's centre is the mean energy of the middle 80% of its filled states, over all its element's atoms, and its marks are the means around their 10% and 90% points. Its count includes its share of the bonds, so a formally empty shell has one too.", "In our tests against measurement (in arXiv:1505.05245 and arXiv:2007.11150), r²SCAN put the d states of Zn and Cd 1.6 to 3.2 eV too high.", "Energies are from the Fermi level, and states are counted down to −12 eV, or −17 for V 3d and Zn 3d. A shell may have gaps between its marks, so its centre is a mean and needn't be a level. Weight in a distant band can pull a mark far out, and the centre too.", "Densities of states are of both spins, and are converged to about 5%, except beside narrow peaks and in dips. Those at the Fermi level are averaged over about 0.1 eV, so beside a steep edge they take in its tail.", "The rest of the states lies in shells that aren't named, such as most elements' outer s, or in no orbital, as between the atoms. Most metals' empty p shells aren't projected on, so their neighbours' counts and shares take in part of that weight.", "These states are calculated without spin–orbit coupling, which would split Pt 5d."], "caution": "The crystal's structure or ground state is in some doubt; see the notes after the results.", "values": {"filled_shells": {"V 3d": {"electrons_per_atom": 3.8, "centre_eV": -2.01, "lower_mark_eV": -5.1, "upper_mark_eV": -0.3}, "Pt 5d": {"electrons_per_atom": 9.1, "centre_eV": -3.92, "lower_mark_eV": -6.1, "upper_mark_eV": -1.9}, "Zn 3d": {"electrons_per_atom": 10.0, "centre_eV": -7.57, "lower_mark_eV": -8.0, "upper_mark_eV": -6.3}}, "states_at_the_fermi_level_per_eV_per_atom": 0.36, "mean_states_per_eV_per_atom_in_ranges_from_the_fermi_level": {"−1.5 to 0 eV": 0.62, "−0.3 to 0 eV": 0.46, "0 to 0.3 eV": 0.32, "0 to 1.5 eV": 0.63}, "shares_at_the_fermi_level_percent": {"V 3d": 54, "Pt 5d": 30, "the rest": 15}, "states_at_the_fermi_level_per_eV_per_atom_of_its_element": {"V 3d": 0.79, "Pt 5d": 0.22, "Zn 3d": 0.006}}, "structure": {"cell": {"a": 2.793, "c": 7.332}, "sites": [["V", "1a", 0, 0, 0], ["Pt", "2h", 0.5, 0.5, 0.2513], ["Zn", "1b", 0, 0, 0.5]], "relaxed_in": "r²SCAN", "starting_structure": "a calculated one from the Alexandria database"}, "ground_state": {"method": "r²SCAN", "program": "our DFT code", "energy_above_hull_meV_per_atom": 0, "magnetic_order": "antiferromagnetic"}, "notes_on_the_results": {"notes": ["Within 1.5 eV of the Fermi level the density of states, per eV and atom and averaged over about 0.1 eV, is highest (0.89) at +1.10 eV. Within 1.5 eV of the Fermi level it is lowest (0.31) at +0.20 eV.", "The remaining notes are on the crystal's structure and ground state.", "Only some starts reach its moments, and DFT often gives such a metal moments that the real one lacks, so this one's may not be real.", "In its magnetic order, a distortion strains the crystal by up to 0.4%, which is averaged out in the structure that is given."]}, "run_times": {"this_property": ["Our DFT code, r²SCAN single point with density of states (8 atoms, 637 k-points, 3,887-point k-mesh for the density of states, spin-polarised): 63 s on 16 vCPUs (AMD EPYC)."]}}